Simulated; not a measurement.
{"formula": "RhP2", "space_group": "P2_1/c", "property": "orbital make-up of the electronic states", "method": {"name": "r²SCAN, with Löwdin's projections of the states", "program": "our DFT code", "known_error": "In our tests on 61 crystals, our DFT code and VASP agreed within 0.05 eV on a centre and 1 point on a share nine times in ten, but another choice of orbitals often changes a share by 10 to 60% of itself, and typically moves a centre by 0.1 eV, or by 0.3 for an early metal's d and 0.7 for a metal's p."}, "notes": ["Our DFT code projects the states on free atoms' orbitals, made orthogonal by Löwdin's method, and our own script averages over energy, so counts and shares are approximate.", "A shell's centre is the mean energy of the middle 80% of its filled states, over all its element's atoms, and its marks are the means around their 10% and 90% points. Its count includes its share of the bonds, so a formally empty shell has one too.", "Energies are from the valence-band top, and states are counted down to −12 eV, or −17 for P 3p. A shell may have gaps between its marks, so its centre is a mean and needn't be a level. Weight in a distant band can pull a mark far out, and the centre too.", "The shares of the highest filled and the lowest empty state are means over any states that are degenerate with them. Those within 0.3 eV can differ, since a flatter band nearby can outweigh that state.", "The rest of the states lies in shells that aren't named, such as most elements' outer s, or in no orbital, as between the atoms. Most metals' empty p shells aren't projected on, so their neighbours' counts and shares take in part of that weight."], "caution": "The crystal's structure or ground state is in some doubt; see the notes after the results.", "structure": {"cell": {"a": 5.766, "b": 5.81, "c": 5.858, "beta": 112.47}, "sites": [["Rh", "4e", 0.2278, 0.0016, 0.2105], ["P", "4e", 0.1656, 0.1226, 0.8131], ["P", "4e", 0.3398, 0.6199, 0.1335]], "relaxed_in": "r²SCAN", "starting_structure": "a calculated one from the Materials Project"}, "values": {"filled_shells": {"Rh 4d": {"electrons_per_atom": 8.1, "centre_eV": -3.62, "lower_mark_eV": -6.3, "upper_mark_eV": -1.8}, "P 3p": {"electrons_per_atom": 3.4, "centre_eV": -4.02, "lower_mark_eV": -8.1, "upper_mark_eV": -1.1}}, "shares_within_0.3_eV_of_the_valence_band_top_percent": {"P 3p": 79, "Rh 4d": 12, "the rest": 9}, "shares_within_0.3_eV_of_the_conduction_band_bottom_percent": {"P 3p": 49, "Rh 4d": 43, "the rest": 7}, "shares_of_the_highest_filled_state_percent": {"P 3p": 87, "Rh 4d": 5, "the rest": 8}, "shares_of_the_lowest_empty_state_percent": {"P 3p": 54, "Rh 4d": 40, "the rest": 6}}, "ground_state": {"method": "r²SCAN", "program": "our DFT code", "energy_above_hull_meV_per_atom": 0, "magnetic_order": "none"}, "notes_on_the_results": {"notes": ["The remaining notes are on the crystal's structure and ground state.", "In r²SCAN, a gap as narrow as this crystal's is often half the real one, or less."]}, "run_times": {"this_property": ["Our DFT code, r²SCAN single point with density of states (12 atoms, 180 k-points, 1,100-point k-mesh for the density of states): 22 s on 16 vCPUs (AMD EPYC)."]}}